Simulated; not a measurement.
{"formula": "C22H32N2O5", "space_group": "P1", "property": "band gap under pressure", "method": {"name": "r²SCAN+rVV10, from cells of slightly less and more volume with the shape and atoms relaxed, at 0 K", "program": "dft", "known_error": "In our tests of r²SCAN on nine mostly stiff crystals without moments, the gap's dE/d ln V was on average 1.0 eV from the measured one and its dE/dP 7 meV per GPa, though a soft crystal's error per GPa can be many times that."}, "notes": ["Its molecules, chains or layers are only weakly bound to one another, so the modulus, and any slope per GPa, is rough.", "The remaining notes are on the crystal's structure and ground state.", "In a crystal of molecules, the gap in r²SCAN+rVV10 was typically 35 to 45% narrower than by G₀W₀ in our tests."], "caution": "Some of these results are doubtful; see the notes after them.", "structure": {"cell": {"a": 4.985, "b": 10.019, "c": 10.757, "alpha": 92.17, "beta": 95.56, "gamma": 102.3}, "sites": [["C", "1a", 0, 0, 0], ["C", "1a", 0.0126, 0.4412, 0.2967], ["C", "1a", 0.04, 0.5845, 0.9263], ["C", "1a", 0.0541, 0.5915, 0.7853], ["C", "1a", 0.0815, 0.7386, 0.7434], ["C", "1a", 0.0798, 0.8218, 0.3619], ["C", "1a", 0.135, 0.6915, 0.364], ["C", "1a", 0.163, 0.3661, 0.9645], ["C", "1a", 0.2146, 0.131, 0.9906], ["C", "1a", 0.3598, 0.1205, 0.8737], ["C", "1a", 0.4078, 0.1632, 0.1115], ["C", "1a", 0.6106, 0.1909, 0.4926], ["C", "1a", 0.6772, 0.0659, 0.5542], ["C", "1a", 0.6809, 0.6081, 0.6221], ["C", "1a", 0.691, 0.7381, 0.2078], ["C", "1a", 0.7452, 0.6079, 0.21], ["C", "1a", 0.7872, 0.5076, 0.7105], ["C", "1a", 0.7879, 0.7465, 0.6938], ["C", "1a", 0.8193, 0.2451, 0.4014], ["C", "1a", 0.8278, 0.3835, 0.6369], ["C", "1a", 0.8574, 0.8453, 0.2841], ["C", "1a", 0.9674, 0.5835, 0.2886], ["H", "1a", 0.1021, 0.9158, 0.0196], ["H", "1a", 0.1744, 0.8154, 0.8189], ["H", "1a", 0.2143, 0.4388, 0.3453], ["H", "1a", 0.2092, 0.9054, 0.4213], ["H", "1a", 0.2097, 0.1081, 0.7907], ["H", "1a", 0.2372, 0.6378, 0.9766], ["H", "1a", 0.213, 0.7551, 0.6671], ["H", "1a", 0.2287, 0.549, 0.7626], ["H", "1a", 0.3094, 0.6732, 0.4242], ["H", "1a", 0.2902, 0.1796, 0.1892], ["H", "1a", 0.4497, 0.0303, 0.8766], ["H", "1a", 0.4084, 0.1636, 0.437], ["H", "1a", 0.4084, 0.3214, 0.5942], ["H", "1a", 0.5028, 0.0765, 0.1308], ["H", "1a", 0.5242, 0.209, 0.8651], ["H", "1a", 0.4569, 0.5794, 0.6005], ["H", "1a", 0.5724, 0.2529, 0.1059], ["H", "1a", 0.5182, 0.0257, 0.6143], ["H", "1a", 0.5166, 0.7562, 0.1474], ["H", "1a", 0.6149, 0.5246, 0.1502], ["H", "1a", 0.6297, 0.473, 0.7734], ["H", "1a", 0.687, -0.0137, 0.4839], ["H", "1a", 0.6651, 0.7553, 0.7717], ["H", "1a", 0.7735, 0.6076, 0.5339], ["H", "1a", 0.7732, 0.4002, 0.9647], ["H", "1a", 0.7801, 0.8329, 0.6358], ["H", "1a", 0.8171, 0.9474, 0.2835], ["H", "1a", 0.8763, 0.0939, 0.6111], ["H", "1a", 0.8645, 0.9738, 0.9126], ["H", "1a", 0.8764, 0.0119, 0.0761], ["H", "1a", 0.879, 0.6337, 0.956], ["H", "1a", 0.9897, 0.3869, 0.2051], ["O", "1a", 0.0449, 0.2345, 0.9779], ["O", "1a", 0.0578, 0.3625, 0.6197], ["O", "1a", 0.4095, 0.4112, 0.9563], ["O", "1a", 0.8, 0.3701, 0.3693], ["O", "1a", 0.9741, 0.181, 0.3593], ["N", "1a", 0.5948, 0.2993, 0.5832], ["N", "1a", 0.9758, 0.4448, 0.9637]], "relaxed_in": "r²SCAN+rVV10", "starting_structure": "a measured one from the Crystallography Open Database"}, "values": {"gap_slope_with_pressure_meV_per_GPa": -179, "gap_slope_with_log_volume_eV": 1.67, "least_direct_gap_slope_with_log_volume_eV": 0.87, "hydrostatic_bulk_modulus_GPa": 9.3}, "ground_state": {"method": "r²SCAN+rVV10", "program": "dft", "energy_above_hull_meV_per_atom": 123, "band_gap_eV": 4.49, "magnetic_order": "none"}, "notes_on_the_results": {"notes": ["With 2% less and more volume (steps of 0.02 in ln V), and the shape and atoms relaxed, the pressure changes by +0.20 and −0.17 GPa, which is a bulk modulus of 9.3 GPa. Each 1% of volume changes a by 0.21%, b by 0.23% and c by 0.43%, and the angles too.", "The r²SCAN+rVV10 gap changes by −34 meV when squeezed and by +33 meV when stretched, so dE/d ln V is 1.67 eV and dE/dP is −178.8 meV per GPa.", "The least direct gap changes by −19 meV when squeezed and by +16 meV when stretched, so its dE/d ln V is 0.87 eV and its dE/dP is −92.7 meV per GPa.", "A slope of under 1 eV in the volume is within the method's error, so even its sign is unsure."]}, "run_times": {"this_property": ["r²SCAN+rVV10 relaxation in a fixed cell, 11 runs (61 atoms, 84 k-points): from 69 s (1 step) to 4.7 min (11 steps) on 16 vCPUs, summing to 34 min.", "r²SCAN+rVV10 single point with band energies, 3 runs (61 atoms, 20 k-points, bands at 36 k-points): 19 to 39 s each on 16 vCPUs (Intel Xeon), summing to 77 s.", "Together these used 9.3 vCPU-hours."]}}